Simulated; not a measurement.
{"formula": "V4Mn3Co", "space_group": "Pmmm", "property": "Bader charges", "method": {"name": "r²SCAN, with Bader's analysis of the density", "program": "our DFT code", "known_error": "In our tests on over 100 crystals, our DFT code's and VASP's mean charges of an element differed by 0.01 e in the median, and by about 0.3 e at most, in perchlorates, where our DFT code's match a calculation with all the electrons."}, "notes": ["Sites are numbered by element in the order of the structure's list, and are given only where an element's atoms differ by 0.05 e or more.", "A Bader charge is not an oxidation state: in a salt it's usually smaller, and in an alloy it also counts how the atoms share the space.", "Our own script averages the atoms' charges, and gives any maximum of the density on a bond between two like atoms of a non-metal or metalloid to those atoms.", "Electrons between the atoms, as in an electride, count as an atom's unless the density has a maximum there.", "The remaining notes are on the crystal's structure and ground state.", "r²SCAN puts the magnetic metals Cr, Fe and Co too low in energy beside many of their compounds, so one that has been made can seem unstable, most of all where that element is among its competing phases.", "r²SCAN can give a metal moments that are too large, or that the real one lacks, and can choose the wrong order.", "r²SCAN's large moments on V made several metals' volumes over 5% too large in our tests."], "structure": {"cell": {"a": 2.97, "b": 4.129, "c": 8.254}, "sites": [["V", "1a", 0, 0, 0], ["V", "1c", 0, 0, 0.5], ["V", "2r", 0, 0.5, 0.2546], ["Mn", "1f", 0.5, 0.5, 0], ["Mn", "2s", 0.5, 0, 0.2528], ["Co", "1h", 0.5, 0.5, 0.5]], "relaxed_in": "r²SCAN", "starting_structure": "a calculated one from the Alexandria database"}, "values": {"mean_charges_e": {"V": 0.72, "Mn": -0.64, "Co": -0.97}, "charges_of_unlike_sites_e": {"V1": 0.65, "V2": 0.79, "V3": 0.72}, "mean_basin_volumes_Å3": {"V": 10.8, "Mn": 14.4, "Co": 14.5}}, "ground_state": {"method": "r²SCAN", "program": "our DFT code", "energy_above_hull_meV_per_atom": 45, "magnetic_order": "ferrimagnetic"}, "run_times": {"this_property": ["Our DFT code, r²SCAN single point with Bader charges (8 atoms, 840 k-points, spin-polarised): 56 s on 16 vCPUs (AMD EPYC)."]}}